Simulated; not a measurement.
{"formula": "ZnV3(P2O7)2", "space_group": "P2_1/c", "property": "band gap", "method": {"name": "HSE06, without phonons or spin–orbit coupling", "program": "dft", "known_error": "In our tests on seven magnetic oxides of Ti or V, HSE06's gap was 0.9 to 2.2 eV wider than the measured one."}, "notes": ["Whether the gap is direct is judged in the zone of the magnetic cell, which is twice as large as the crystal's primitive cell and folds its bands.", "Excitations within a partly filled d shell can absorb light far below this gap.", "The remaining notes are on the crystal's structure and ground state.", "r²SCAN+U can choose the wrong magnetic order, or give one to a crystal that really has none."], "values": {"band_gap_eV": 2.61, "gap_type": "indirect", "least_direct_gap_eV": 2.64, "sizes_of_the_largest_moments_within_atomic_spheres_μB": {"V": 2.23}}, "structure": {"cell": {"a": 7.238, "b": 7.34, "c": 9.751, "beta": 112.48}, "sites": [["Zn", "2a", 0, 0, 0], ["V", "2b", 0.5, 0, 0], ["V", "4e", 0.3211, 0.1361, 0.4845], ["P", "4e", 0.0815, 0.0911, 0.6971], ["P", "4e", 0.3538, 0.7063, 0.1817], ["O", "4e", 0.1326, 0.5556, 0.8303], ["O", "4e", 0.1276, 0.237, 0.6032], ["O", "4e", 0.1515, 0.6001, 0.1527], ["O", "4e", 0.2075, 0.1156, 0.8652], ["O", "4e", 0.2902, 0.6139, 0.5973], ["O", "4e", 0.47, 0.5896, 0.1137], ["O", "4e", 0.4585, 0.7158, 0.3489]], "relaxed_in": "r²SCAN+U (U = 1 eV on V)", "starting_structure": "a calculated one from the Materials Project"}, "ground_state": {"method": "r²SCAN+U", "program": "dft", "energy_above_hull_meV_per_atom": 71, "band_gap_eV": 1.62, "magnetic_order": "antiferromagnetic"}, "run_times": {"this_property": ["HSE06 single point with band energies (88 atoms, 6 k-points, bands at 1 k-point, spin-polarised): 2.3 min on 32 vCPUs (Intel Xeon)."]}}